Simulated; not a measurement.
{"formula": "KCeGeSe4", "space_group": "P2_1", "property": "surface energy and band edges", "of": {"face": "(0 1 0)", "terminations": ["Se, with Se at 1.34 Å beneath it as cut", "Se, with KCe at 1.72 Å beneath it as cut"]}, "method": {"name": "r²SCAN+rVV10 on a slab", "program": "dft"}, "notes": ["The cut isn't flat, but goes round some atoms.", "The cut breaks 6.9 K–Se (3.41 to 3.87 Å) and 5.2 Ce–Se (3.07 to 3.15 Å) bonds per nm², for the two new faces together.", "The slab's two sides differ, so its energy and stress are their means, and any pair of numbers is in the order of the terminations.", "The slab is bare and stoichiometric. A learned potential (PET-OMat) chose its cut.", "The remaining notes are on the crystal's structure and ground state.", "r²SCAN leaves the 4f electron of trivalent Ce at the Fermi level, which can make an insulator a metal. A partly filled 4f shell has several states in r²SCAN, and a calculation can end in one that is up to 0.1 eV per atom above the lowest.", "r²SCAN+rVV10 can choose the wrong magnetic order, or give one to a crystal that really has none."], "caution": "Some of these results are doubtful; see the notes after them.", "values": {"mean_surface_energy_J_per_m2": null, "ionisation_energy_eV": null, "electron_affinity_eV": null}, "structure": {"cell": {"a": 6.866, "b": 7.031, "c": 8.885, "beta": 107.93}, "sites": [["K", "2a", 0.2461, 0, 0.4381], ["Ce", "2a", 0.2659, 0.0106, 0.9431], ["Ge", "2a", 0.2838, 0.4752, 0.1841], ["Se", "2a", 0.0779, 0.4228, 0.9208], ["Se", "2a", 0.0865, 0.4723, 0.3549], ["Se", "2a", 0.4678, 0.732, 0.7656], ["Se", "2a", 0.4886, 0.75, 0.22]], "relaxed_in": "r²SCAN+rVV10", "starting_structure": "a calculated one from the Materials Project", "slab": {"atoms": 42, "thickness_A": 21.1, "surface_cell": {"a": 6.87, "b": 8.89, "gamma": 72.1}}}, "ground_state": {"method": "r²SCAN+rVV10", "program": "dft", "energy_above_hull_meV_per_atom": 0, "magnetic_order": "ferromagnetic", "kind_of_order_is_decided_in_this_method": false}, "notes_on_the_results": {"notes": ["Those differ slightly, which adds to the error of any difference between the runs, and can by itself fail a check.", "As cut, the slab seems to have an electric field inside, from a polar cut or from charge that passes between its sides, and it wasn't relaxed. Another termination of this face needn't have one. Such a field tilts a slab's levels, and makes its energy depend on its thickness. So its figures are unreliable, and none is given as a value.", "The remaining notes are on the crystal's structure and ground state.", "The magnetic order is undecided, since the lowest states are too close to rank with confidence.", "Beside the open 4f shell of trivalent Ce, the gap in r²SCAN+rVV10 usually opens at the 4f levels, and one of this size was typically a third of HSE06's in our tests."], "on_the_method": {"known_error": "None applies, since it gives no value."}}, "run_times": {"this_property": ["The learned potential PET-OMat, first guess at the structure, which DFT may not use (14 atoms): 16 s on 4 vCPUs (Intel Xeon).", "The learned potential PET-OMat, screening and relaxations of candidate slabs, 5 runs (at most 96 atoms): from 76 s (1 face) to 6.6 min (13 faces) on 16 vCPUs, summing to 13 min.", "r²SCAN+rVV10 relaxation in a fixed cell, with its SCF unconverged, 4 runs (spin-polarised, cell with vacuum): from 22 min (28 atoms, 12 k-points) to 46 min (42 atoms, 16 k-points) on 16 vCPUs (Intel Xeon), summing to 2.4 h.", "r²SCAN+rVV10 relaxation in a fixed cell, with its SCF unconverged, 3 runs (70 atoms, 4 k-points, spin-polarised, cell with vacuum): 35 min to 1.7 h each on 32 vCPUs (Intel Xeon), summing to 4.0 h.", "r²SCAN+rVV10 relaxation in a fixed cell, 4 runs (spin-polarised, cell with vacuum): from 27 min (28 atoms, 16 k-points, 4 steps) to 98 min (42 atoms, 12 k-points, 6 steps) on 32 vCPUs (Intel Xeon), summing to 4.0 h.", "r²SCAN+rVV10 single point, 7 runs (spin-polarised): from 7.5 min (14 atoms, 72 k-points) to 43 min (28 atoms, 20 k-points, cell with vacuum) on 16 vCPUs (Intel Xeon), summing to 2.4 h.", "r²SCAN+rVV10 single point, 3 runs (spin-polarised): from 32 min (14 atoms, 560 k-points) to 56 min (42 atoms, 20 k-points, cell with vacuum) on 32 vCPUs (Intel Xeon), summing to 2.0 h.", "r²SCAN+rVV10 single point, with its SCF unconverged, 3 runs (spin-polarised): from 40 min (14 atoms, 560 k-points) to 44 min (42 atoms, 12 k-points, cell with vacuum) on 16 vCPUs (Intel Xeon), summing to 2.1 h.", "r²SCAN+rVV10 single point with band energies, with its SCF unconverged, 2 runs (42 atoms, spin-polarised, cell with vacuum): 31 min (12 k-points, bands at 14 k-points) and 45 min (20 k-points, bands at 16 k-points) on 16 vCPUs (Intel Xeon).", "r²SCAN+rVV10 single point with band energies, 2 runs (42 atoms, spin-polarised, cell with vacuum): 25 min (12 k-points, bands at 14 k-points) and 53 min (20 k-points, bands at 16 k-points) on 32 vCPUs (Intel Xeon).", "r²SCAN+rVV10 single point with band energies (14 atoms, 3×3×3 k-mesh, bands at 1 k-point, spin-polarised): 15 min on 4 vCPUs (Intel Xeon).", "r²SCAN+rVV10 single point with band energies (14 atoms, 54 k-points, bands at 1 k-point, spin-polarised): 7.1 min on 16 vCPUs (Intel Xeon).", "HSE06 single point with band energies, with its SCF unconverged, 2 runs (14 atoms, 3×3×3 k-mesh, bands at 3 k-points, spin-polarised): 2.1 to 4.2 min each on 16 vCPUs (Intel Xeon).", "PBEsol+U single point, 2 runs (14 atoms, 6 k-points, spin-polarised): 17 s to 4.0 min each on 4 vCPUs (AMD EPYC).", "PBEsol+U search for the lowest filling of the orbitals (14 atoms, 6 k-points, spin-polarised, light settings): 61 s on 4 vCPUs (AMD EPYC).", "HSE06 single point with band energies (14 atoms, 3×3×3 k-mesh, bands at 3 k-points, spin-polarised): 22 min on 16 vCPUs (AMD EPYC).", "HSE06 single point, with its SCF unconverged, 4 runs (28 atoms, spin-polarised, cell with vacuum): from 10 min (9 k-points) to 22 min (6 k-points) on 16 vCPUs (Intel Xeon), summing to 64 min.", "r²SCAN+rVV10 single point, 8 runs (spin-polarised): from 93 s (14 atoms, 105 k-points) to 19 min (42 atoms, 56 k-points, cell with vacuum) on 16 vCPUs, summing to 68 min.", "r²SCAN+rVV10 relaxation in a fixed cell, out of memory, 2 runs (70 atoms, 4 k-points, spin-polarised, cell with vacuum): 3 s each on 32 vCPUs (Intel Xeon).", "r²SCAN+rVV10 relaxation in a fixed cell, unfinished (70 atoms, 4 k-points, spin-polarised, cell with vacuum): 5.0 h on 32 vCPUs (Intel Xeon).", "Together these used 702 vCPU-hours.", "These runs were for 7 cuts of its faces together."]}}